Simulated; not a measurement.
{"formula": "RbNaAgAs", "space_group": "P2_1/m", "property": "relaxed structure and formation energy", "method": {"name": "r²SCAN+rVV10", "program": "dft"}, "notes": ["The hull is built from a list of measured and predicted phases of these elements, in the same method. Most of those were relaxed by a learned potential and then loosely by DFT, which in a few left the potential's cell as it was.", "In our tests the cohesive energies of 22 transition metals missed by 0.4 eV per atom on average, and a compound carries its elements' errors in proportion.", "The formation energy is relative to bcc Rb, bcc Na, fcc Ag and grey As.", "Our list of phases has no other structure of this formula, so none was compared."], "caution": "Some of these results are doubtful; see the notes after them.", "structure": {"cell": {"a": 5.873, "b": 5.689, "c": 6.765, "beta": 104.33}, "sites": [["Rb", "2e", 0.4402, 0.25, 0.8142], ["Na", "2e", 0.8167, 0.25, 0.5065], ["Ag", "2a", 0, 0, 0], ["As", "2e", 0.2224, 0.25, 0.2966]], "relaxed_in": "r²SCAN+rVV10", "before_relaxation": {"source": "a calculated one from the Open Quantum Materials Database", "space_group": "P2_1/m", "cell": {"a": 6.443, "b": 5.752, "c": 6.486, "beta": 100.9}, "sites": [["Rb", "2e", 0.4545, 0.25, 0.8062], ["Na", "2e", 0.8658, 0.25, 0.5251], ["Ag", "2a", 0, 0, 0], ["As", "2e", 0.2222, 0.25, 0.2867]]}}, "values": {"formation_energy_eV_per_atom": -0.432, "energy_above_hull_meV_per_atom": 26, "cohesive_energy_eV_per_atom": 2.48, "band_gap_eV": 1.08, "gap_is_direct": false, "least_direct_gap_eV": 1.44, "density_g_per_cm3": 4.42, "volume_Å3_per_atom": 27.38, "magnetic_order": "none", "dimensions_of_bonding": 3, "is_polar": false, "nearest_neighbours_Å": {"Ag–As": 2.54, "Na–As": 3.06, "Rb–Na": 3.39}, "neighbours": {"Rb": "4 Na (1 at 3.39, 2 at 3.67 and 1 at 3.74 Å), 4 As (1 at 3.42, 2 at 3.65 and 1 at 3.79 Å), 4 Ag (2 at 3.45 and 2 at 3.52 Å) and 2 Rb at 3.75 Å", "Na": "4 As (1 at 3.06, 2 at 3.17 and 1 at 3.43 Å), 4 Rb (1 at 3.39, 2 at 3.67 and 1 at 3.74 Å), 2 Ag at 3.54 Å and 2 Na at 3.58 Å", "Ag": "2 As at 2.54 Å (180° apart), 2 Ag at 2.84 Å and 4 Rb (2 at 3.45 and 2 at 3.52 Å)", "As": "2 Ag at 2.54 Å (68° apart), 4 Na (1 at 3.06, 2 at 3.17 and 1 at 3.43 Å) and 4 Rb (1 at 3.42, 2 at 3.65 and 1 at 3.79 Å)"}, "lowest_mixture_of_other_formulas": [{"formula": "Rb3Ag3As2", "space_group": "R-3m", "share_of_atoms": 0.667, "formation_energy_eV_per_atom": -0.416, "structure_is_by_analogy": true}, {"formula": "Na3As", "space_group": "P6_3/mmc", "share_of_atoms": 0.333, "formation_energy_eV_per_atom": -0.544, "structure_is_from": "the Materials Project"}], "energy_above_that_mixture_meV_per_atom": 26}, "notes_on_the_results": {"notes": ["DFT reaches this structure both by itself and after a learned potential has taken the relaxation's first steps. No distortion of lower symmetry was looked for, except any that an order of spins or orbitals brings, so the crystal may be unstable against one.", "Through its 4 As, Na shares edges with 4 Na, and corners with 4 Na (Na–As–Na 127 to 130°). That count leaves out Rb and Ag.", "No moments survive from a start with parallel spins.", "The band gap is indirect, from the zone-boundary point k = (0, 0, 0.5) to Γ. The least direct gap lies at a point near k = (0, 0, 0.2). Here k is in the reciprocal axes of the conventional cell.", "At its size, the gap in r²SCAN+rVV10 is typically 20 to 40% too narrow, by our tests, and can be under half the real one."], "on_the_method": {"known_error": "On compounds with a large volume per atom in our tests, it missed measured formation enthalpies by 0.06 eV per atom and volumes by 1.7% on average. Its competing phases and elements may have used any of our builds. Put on one zero, their energies agreed within 0.13 meV per atom in nine of ten, but about one magnetic run in fifty ended in another state."}}, "run_times": {"relaxation_and_ground_state": ["The learned potential PET-MAD, first guess at the structure, which DFT may not use (8 atoms): 13 s on 4 vCPUs (AMD EPYC).", "r²SCAN+rVV10 single point, 3 runs (8 atoms): from 9 s (40 k-points, spin-polarised) to 24 s (200 k-points) on 4 vCPUs (Intel Xeon), summing to 47 s.", "r²SCAN+rVV10 relaxation, 5 runs (8 atoms): from 14 s (40 k-points, 2 steps) to 39 s (40 k-points, 9 steps) on 4 vCPUs (Intel Xeon), summing to 2.0 min.", "r²SCAN+rVV10 single point with band energies (8 atoms, 40 k-points, bands at 114 k-points): 10 s on 16 vCPUs (Intel Xeon).", "r²SCAN+rVV10 single point with band energies, 3 runs (8 atoms, 40 k-points): from 9 s (bands at 10 k-points) to 15 s (bands at 28 k-points) on 4 vCPUs (Intel Xeon), summing to 37 s.", "Together these used 17 vCPU-minutes."]}}